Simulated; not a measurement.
{"formula": "La5Pb3As", "space_group": "P6_3/mcm", "property": "relaxed structure and formation energy", "method": {"name": "r²SCAN", "program": "our DFT code", "known_error": "On alloys and other crystals with few anions or none in our tests, it missed measured formation enthalpies by 0.05 eV per atom and volumes by 1.5% on average. Its competing phases and elements may have used any of our builds. Put on one zero, their energies agreed within 0.13 meV per atom in nine of ten, but about one magnetic run in fifty ended in another state."}, "notes": ["A learned potential took the relaxation's first steps, and DFT finished it. No distortion of lower symmetry was looked for, except any that an order of spins or orbitals brings, so the crystal may be unstable against one.", "The values with spin–orbit coupling rest on a further run, with no atom moved. All the others leave it out. In our tests on six compounds, our DFT code and VASP differed by 0.01 eV per atom on average in the coupling's effect on the formation energy.", "The hull is built from a list of measured and predicted phases of these elements, in the same method. Most of those were relaxed by a learned potential and then loosely by DFT, which in a few left the potential's cell as it was.", "Without spin–orbit coupling, which lowers free atoms of Tl, Pb, Bi and Po, the cohesive energy is too high.", "A label such as La1 counts that element's sites, in the structure's order.", "The formation energy is relative to double hcp La, fcc Pb and black As (not its usual form).", "Our list of phases has no other structure of this formula, so none was compared."], "caution": "Some of these results are doubtful; see the notes after them.", "structure": {"cell": {"a": 9.68, "c": 7.417}, "sites": [["La", "4d", "1/3", "2/3", 0], ["La", "6g", 0.2415, 0, 0.25], ["Pb", "6g", 0.5988, 0, 0.25], ["As", "2b", 0, 0, 0]], "relaxed_in": "r²SCAN", "before_relaxation": {"source": "a calculated one from the Materials Project", "space_group": "P6_3/mcm", "cell": {"a": 9.677, "c": 7.414}, "sites": [["La", "4d", "1/3", "2/3", 0], ["La", "6g", 0.2413, 0, 0.25], ["Pb", "6g", 0.5987, 0, 0.25], ["As", "2b", 0, 0, 0]]}}, "values": {"formation_energy_eV_per_atom": -1.052, "energy_above_hull_meV_per_atom": 16, "cohesive_energy_eV_per_atom": 4.49, "band_gap_eV": 0.0, "states_at_fermi_level_per_eV_per_atom": 0.15, "unenhanced_sommerfeld_coefficient_mJ_per_K2_per_mol_of_atoms": 0.34, "density_g_per_cm3": 7.68, "volume_Å3_per_atom": 33.43, "magnetic_order": "none", "formation_energy_with_spin_orbit_eV_per_atom": -1.073, "band_gap_with_spin_orbit_eV": 0.0, "states_at_fermi_level_with_spin_orbit_per_eV_per_atom": 0.18, "dimensions_of_bonding": 3, "is_polar": false, "nearest_neighbours_Å": {"La–As": 2.98, "La–Pb": 3.39}, "neighbours": {"La1": "6 Pb at 3.49 Å and 8 La (2 at 3.71 and 6 at 4.18 Å)", "La2": "2 As at 2.98 Å (77° apart), 5 Pb (2 at 3.39, 1 at 3.46 and 2 at 4.02 Å) and 6 La (2 at 4.05 and 4 at 4.18 Å)", "Pb": "9 La (7 at 3.39 to 3.49 and 2 at 4.02 Å)", "As": "6 La at 2.98 Å [AsLa₆ octahedron, angles 85 to 95°]"}, "lowest_mixture_of_other_formulas": [{"formula": "La4Pb3", "space_group": "I-43d", "share_of_atoms": 0.778, "formation_energy_eV_per_atom": -0.848, "structure_is_from": "the Materials Project"}, {"formula": "LaAs", "space_group": "Fm-3m", "share_of_atoms": 0.222, "formation_energy_eV_per_atom": -1.838, "structure_is_from": "the Materials Project"}], "energy_above_that_mixture_meV_per_atom": 16}, "notes_on_the_results": {"notes": ["The states at the Fermi level are averaged over about 0.1 eV. Its bands overlap so little that this average may be what gives it most of them, so they and the Sommerfeld coefficient are only rough.", "The relaxed crystal is itself among the listed phases, one from the Materials Project, and the Materials Project or the COD lists a sample in its space group.", "No lower state came from starting with parallel spins.", "It has no gap, as the valence and conduction bands overlap, by at least 0.06 eV.", "With spin–orbit coupling it has no gap, as the valence and conduction bands touch. Without it there is none, as they overlap by at least 0.06 eV.", "Its bands, in r²SCAN, touch or overlap only slightly, and that functional can close a real gap."]}, "run_times": {"relaxation_and_ground_state": ["Our DFT code, r²SCAN single point, 2 runs (18 atoms): 24 s (80 k-points, light settings) and 62 s (3×3×3 k-mesh, spin-polarised) on 4 vCPUs (AMD EPYC).", "Our DFT code, r²SCAN single point, 3 runs (18 atoms): from 14 s (175 k-points) to 19 s (80 k-points, spin-polarised, light settings) on 16 vCPUs (AMD EPYC), summing to 48 s.", "Our DFT code, r²SCAN relaxation (18 atoms, 80 k-points, 5 steps): 19 s on 16 vCPUs (AMD EPYC).", "Our DFT code, r²SCAN single point with band energies, 4 runs (18 atoms, 96 k-points): from 13 s (bands at 24 k-points) to 60 s (bands at 150 k-points) on 16 vCPUs (AMD EPYC), summing to 2.1 min.", "Our DFT code, r²SCAN single point with density of states (18 atoms, 36 k-points, 288-point k-mesh for the density of states): 21 s on 16 vCPUs (AMD EPYC).", "Our DFT code, r²SCAN+SOC single point with density of states (18 atoms, 36 k-points, 288-point k-mesh for the density of states): 5.9 min on 16 vCPUs (AMD EPYC).", "Our DFT code, r²SCAN+SOC single point with band energies (18 atoms, 36 k-points, bands at 9 k-points): 36 s on 16 vCPUs (AMD EPYC).", "Together these used 2.8 vCPU-hours."]}}